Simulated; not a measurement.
{"formula": "Sr2CuO2Se", "space_group": "P4/mmm", "property": "refractive index and optical absorption", "method": {"name": "r²SCAN by independent particles, moved to HSE06's gap, without excitons, local fields, phonons or spin–orbit coupling", "program": "dft", "known_error": "We have no test on magnets, and in our tests on 54 other crystals with direct gaps over 1.2 eV, it missed the refractive index measured below the gap by 3% on average."}, "notes": ["The onsets share the error of HSE06's gap. In our tests on nine magnetic oxides of copper, HSE06's gap was always wider than the measured one, by 1.4 eV on average.", "The remaining notes are on the crystal's structure and ground state.", "r²SCAN binds monovalent Cu in oxides too weakly against divalent Cu and the metal, by about 0.1 eV for each Cu atom in our test against measurement. So it makes Cu₂O unstable against CuO and Cu, though the real one is stable.", "r²SCAN can choose the wrong magnetic order, or give one to a crystal that really has none."], "caution": "Some of these results are doubtful; see the notes after them.", "structure": {"cell": {"a": 3.917, "c": 6.933}, "sites": [["Sr", "2g", 0, 0, 0.2421], ["Cu", "1c", 0.5, 0.5, 0], ["O", "2f", 0, 0.5, 0], ["Se", "1d", 0.5, 0.5, 0.5]], "relaxed_in": "r²SCAN", "starting_structure": "a calculated one from the Materials Project"}, "values": {"refractive_index_at_long_wavelengths": 2.33, "electronic_permittivity": 5.44, "refractive_index_at_589_nm": 2.64, "refractive_index_at_589_nm_by_polarisation": {"across c": 2.81, "along c": 2.28}, "birefringence_at_long_wavelengths": 0.279, "birefringence_at_589_nm": 0.532, "abbe_number": null, "onset_of_direct_absorption_at_1_per_μm_eV": 2.46, "onset_above_band_gap_eV": 0.61, "onset_of_direct_absorption_at_10_per_μm_eV": 2.59, "direct_absorption_at_589_nm_per_μm": 0.11, "efficiency_of_an_ideal_solar_cell_0.5_μm_thick_by_direct_absorption_percent": 11.1}, "ground_state": {"method": "r²SCAN", "program": "dft", "energy_above_hull_meV_per_atom": 24, "magnetic_order": "antiferromagnetic"}, "notes_on_the_results": {"notes": ["Every transition is moved up by 1.47 eV, which makes the least direct gap 1.86 eV, as in HSE06. That is also its band gap, to within 0.02 eV.", "The transition across r²SCAN's least direct gap is forbidden or nearly so: its Kane energy 2|p|²/m is under 0.01 eV. No transition at that point up to 3.0 eV higher has a mean Kane energy of 1 eV.", "Direct absorption that is under 1 per μm, but can still matter in a thick piece, begins at the least direct gap of 1.86 eV.", "The polarisations' onsets lie close together: their spread, from where one reaches 1 per μm to where all do, is 0.03 eV.", "Up to 9 eV, the mean ε₂, smoothed by 0.1 eV, has peaks of 8.7 at 2.8 eV, 0.76 at 4.6 eV, 6.6 at 6.9 eV and 7.0 at 8.1 eV.", "Light of 589 nm lies above the direct gap, so the index there is the real part of a complex one, which we haven't tested and which can change fast with the wavelength. The mean index rises by 0.6743 from 656 to 486 nm, for an Abbe number of 2.4, which doesn't count, since the crystal absorbs at or near those wavelengths.", "Sunlight (AM1.5G) offers 18.2 mA/cm² above the band gap of 1.85 eV, of which a film 500 nm thick on a mirror, with no reflection at its front, absorbs 7.9. With only the radiative loss of a perfect absorber with that gap, a film's efficiency would be 11.1%. That is as uncertain as the absorption near the edge.", "The shift exceeds the gap that it corrects, so the strength of the absorption near the edge is uncertain. Where that absorption is strong, the index is uncertain too, even at long wavelengths. In a magnet one shift for all transitions is crude, and those within an ion's own shell, which colour many such crystals, are missing.", "The remaining notes are on the crystal's structure and ground state.", "Without a U, the gap in r²SCAN of a compound with moments on an open d shell can be several times too narrow."]}, "run_times": {"this_property": ["HSE06 single point with band energies (12 atoms, 32 k-points, bands at 2 k-points, spin-polarised): 22 s on 16 vCPUs (AMD EPYC).", "r²SCAN single point with independent-particle optics (12 atoms, 200 k-points, 100-point k-mesh for the optics, 130 bands, k·p interpolation between the k-points, spin-polarised): 1.8 min on 4 vCPUs (AMD EPYC).", "r²SCAN single point with independent-particle optics (12 atoms, 200 k-points, 1 k-point for the optics, 35 empty bands, spin-polarised): 5.1 min on 4 vCPUs (AMD EPYC).", "Together these used 33 vCPU-minutes."]}}